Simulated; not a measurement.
{"material": "amorphous Si₆₀B₄₀ oxynitride with 39% N", "family": "silicate glasses and oxynitrides", "design": {"base": "Si", "second": "B", "second_percent": 40, "third": null, "third_percent": 0, "fourth": null, "fourth_percent": 0, "nitrogen": 39}, "nominal_atomic_percent": {"B": 15.96, "N": 23.44, "O": 36.66, "Si": 23.94}, "method": "One cell of this glass, which learned potentials quenched from the melt and DFT then relaxed. One cell's values scatter about the glass's. Springs kept the hot anions from pairing. So fast a quench leaves more disorder than a real glass has, and the composition may really crystallise or unmix. VASP then calculated the cells in r²SCAN+rVV10 at one k-point, without spin. A cell counts as relaxed if no force is over 0.15 eV/Å. A learned potential proposes how the ions follow a strain or a field, and directions in which it slides are pinned. That can leave one cell's modulus a fifth too high. The moduli are Voigt's averages, an upper bound. Neighbours are counted within 1.32 times the cation's usual distance to its three nearest anions, and their means are over the cations. The mean bond length averages each kind of bond's median. The formation energy is from the elements' crystals and molecules, whose runs had their own cutoff and k-meshes, with no correction. The electrons' responses are plain r²SCAN's. The spectrum is of independent electrons on a finer mesh, with the empty bands raised by HSE06's shift. Tauc's line is fitted where α is 30,000 to 200,000 per cm, and no gap is given where it ends well below the cells' lowest transitions. The index is at 633 nm, from ε∞ in a finite field, with that spectrum's dispersion.", "check_against_measurements": {"summary": "Against measurements on dense films and bulk glasses of oxides and oxynitrides, this method's mean error, and its root-mean-square error in a change, were: density 1% low and 5% (45 cases); Young's modulus 18% low and 21% (29 cases); index 1% high and 3% (34 cases); dielectric constant κ 3% low and 37% (76 cases); Tauc gap 13% low and 23% (31 cases, and 1 with no value). Over amorphous materials of all sorts, they were 1% high and 2% for 50 bond lengths, and 1% high and 13% for 53 coordination numbers. No formation energy or thermal conductivity was compared.", "properties": {"density": {"bar": "met", "least_change_taken_as_resolved": "12%"}, "Young's modulus": {"bar": "missed, with an error in a change of 21% (23% among films), against a bar of 11% and 64% for predicting no change", "least_change_taken_as_resolved": "26%"}, "refractive index": {"bar": "missed, with an error in a change of 4.1% among films, against a bar of 3.5% and 19% for predicting no change", "least_change_taken_as_resolved": "7%"}, "dielectric constant κ": {"bar": "missed, with an error in a change of 37% (45% among films), against a bar of 15% and 90% for predicting no change", "least_change_taken_as_resolved": "57%"}, "Tauc gap": {"bar": "missed, with an error in a change of 23%, against a bar of 9% and 39% for predicting no change", "least_change_taken_as_resolved": "26%"}, "mean bond length": {"bar": "missed, with an error in a change of 2.7% among films, against a bar of 2% and 22% for predicting no change", "least_change_taken_as_resolved": "4%"}, "mean coordination number": {"bar": "missed, with an error in a change of 13% (15% among films), against a bar of 10% and 69% for predicting no change", "least_change_taken_as_resolved": "17%"}}}, "caution": "Some of these results are doubtful; see the notes after them.", "atoms_in_the_cell": {"B": 15, "N": 23, "O": 36, "Si": 24}, "density_g_per_cm3": 2.372, "youngs_modulus_gpa": 97.65, "mean_coordination": 3.564, "mean_bond_length_angstrom": 1.592, "formation_energy_ev_per_atom": -2.012, "static_dielectric_constant": 4.984, "refractive_index": 1.658, "tauc_gap_ev": 5.788, "bulk_modulus_gpa": 64.612, "shear_modulus_gpa": 39.119, "electronic_dielectric_constant": 2.7, "hse06_gap_between_levels_at_gamma_ev": 4.515, "failures": [], "structure_from_the_learned_potential": {"cubic_cell_side_angstrom": 10.665, "positions_angstrom": {"B": [[8.54, 8.332, 0.758], [1.832, 9.56, 5.5], [9.472, 1.685, 3.503], [7.964, 8.894, 5.61], [2.289, 3.103, 2.307], [7.532, 2.18, 4.915], [8.992, 4.918, 6.114], [10.649, 6.478, 9.243], [0.688, 4.896, 5.532], [8.323, 5.308, 8.414], [3.78, 8.036, 3.674], [1.881, 3.012, 8.922], [3.682, 4.261, 7.895], [7.44, 6.439, 2.029], [2.287, 6.005, 10.063]], "N": [[2.143, 2.091, 3.317], [4.652, 0.787, 4.032], [4.601, 8.469, 4.835], [9.134, 1.698, 7.54], [7.177, 5.262, 9.362], [6.954, 8.684, 6.385], [5.0, 4.535, 7.619], [6.751, 2.665, 3.815], [7.752, 7.084, 0.76], [7.337, 5.071, 2.588], [7.243, 7.27, 3.217], [9.076, 2.531, 2.49], [2.449, 3.952, 8.036], [4.277, 8.873, 2.595], [2.597, 7.162, 3.637], [3.679, 6.208, 5.967], [0.891, 5.712, 10.12], [8.118, 4.777, 7.161], [8.787, 9.108, 4.557], [2.193, 10.519, 4.449], [10.259, 4.147, 6.045], [10.371, 0.582, 3.624], [6.693, 1.742, 5.98]], "O": [[9.076, 9.161, 7.831], [2.818, 6.955, 9.259], [4.512, 3.457, 5.221], [6.749, 2.607, 8.594], [3.931, 9.146, 10.37], [7.057, 8.126, 9.073], [1.259, 3.838, 1.796], [9.44, 6.035, 8.864], [9.31, 8.77, 10.414], [2.465, 2.758, 10.144], [8.555, 9.169, 1.844], [0.462, 9.475, 5.653], [0.712, 2.384, 8.581], [0.282, 8.573, 3.149], [0.722, 1.791, 5.815], [7.388, 2.989, 0.87], [1.805, 4.532, 4.761], [5.228, 6.902, 10.206], [7.017, 0.055, 8.213], [0.818, 6.281, 5.727], [8.72, 5.619, 4.932], [5.003, 3.703, 10.125], [8.934, 2.087, 4.886], [2.037, 8.314, 1.253], [6.675, 9.996, 3.425], [0.449, 6.252, 2.023], [9.717, 4.248, 0.597], [0.13, 10.522, 9.084], [3.092, 5.278, 0.252], [3.06, 0.19, 1.667], [3.564, 3.211, 1.746], [9.466, 1.724, 10.329], [0.403, 7.756, 8.882], [6.116, 5.527, 5.132], [4.554, 8.167, 7.846], [2.547, 8.75, 6.325]], "Si": [[3.139, 0.699, 3.236], [6.076, 4.038, 8.927], [10.117, 9.038, 9.044], [3.579, 3.732, 0.194], [3.968, 7.926, 6.342], [5.401, 2.155, 4.788], [9.029, 2.788, 0.767], [0.449, 4.988, 0.963], [1.322, 7.539, 2.491], [7.475, 3.392, 2.467], [3.347, 9.298, 1.22], [7.452, 9.164, 7.911], [4.162, 7.829, 9.408], [6.836, 6.795, 9.991], [1.128, 1.219, 4.363], [10.361, 9.612, 4.223], [2.292, 6.114, 4.977], [10.183, 1.355, 8.913], [7.366, 1.519, 7.582], [5.149, 9.774, 3.839], [4.875, 4.933, 5.933], [7.775, 8.845, 3.2], [7.339, 5.848, 4.157], [10.017, 2.497, 6.294]]}}, "structure_relaxed_by_dft": {"cubic_cell_side_angstrom": 10.668, "positions_angstrom": {"B": [[8.556, 8.336, 0.754], [1.842, 9.573, 5.512], [9.47, 1.677, 3.503], [7.998, 8.873, 5.628], [2.278, 3.109, 2.318], [7.533, 2.182, 4.917], [8.996, 4.932, 6.109], [10.646, 6.476, 9.249], [0.686, 4.895, 5.524], [8.321, 5.305, 8.414], [3.797, 8.022, 3.667], [1.862, 3.035, 8.93], [3.68, 4.283, 7.897], [7.444, 6.439, 2.02], [2.283, 6.017, 10.078]], "N": [[2.137, 2.091, 3.32], [4.658, 0.778, 4.034], [4.62, 8.456, 4.832], [9.127, 1.691, 7.538], [7.17, 5.256, 9.362], [6.969, 8.675, 6.382], [5.001, 4.54, 7.615], [6.75, 2.653, 3.81], [7.768, 7.086, 0.753], [7.323, 5.068, 2.582], [7.254, 7.272, 3.207], [9.076, 2.52, 2.488], [2.452, 3.972, 8.068], [4.284, 8.875, 2.594], [2.607, 7.153, 3.629], [3.683, 6.208, 5.969], [0.886, 5.727, 10.136], [8.127, 4.803, 7.153], [8.804, 9.085, 4.558], [2.194, 10.532, 4.459], [10.26, 4.152, 6.037], [10.364, 0.578, 3.637], [6.693, 1.744, 5.981]], "O": [[9.07, 9.18, 7.836], [2.823, 6.964, 9.273], [4.513, 3.455, 5.213], [6.737, 2.607, 8.595], [3.945, 9.155, 10.372], [7.065, 8.127, 9.079], [1.246, 3.85, 1.815], [9.434, 6.032, 8.878], [9.331, 8.767, 10.413], [2.433, 2.776, 10.161], [8.562, 9.175, 1.842], [0.469, 9.484, 5.67], [0.702, 2.392, 8.572], [0.305, 8.583, 3.162], [0.719, 1.797, 5.822], [7.385, 2.979, 0.865], [1.814, 4.528, 4.755], [5.234, 6.903, 10.217], [7.0, 0.049, 8.218], [0.817, 6.291, 5.711], [8.728, 5.627, 4.916], [4.99, 3.7, 10.133], [8.936, 2.102, 4.892], [2.05, 8.313, 1.25], [6.686, 9.993, 3.431], [0.439, 6.263, 2.031], [9.715, 4.244, 0.597], [0.139, 10.526, 9.073], [3.084, 5.286, 0.268], [3.062, 0.191, 1.669], [3.557, 3.218, 1.756], [9.464, 1.717, 10.325], [0.399, 7.753, 8.861], [6.111, 5.528, 5.117], [4.565, 8.165, 7.85], [2.571, 8.769, 6.333]], "Si": [[3.139, 0.704, 3.24], [6.062, 4.039, 8.933], [10.127, 9.04, 9.036], [3.566, 3.738, 0.203], [3.981, 7.925, 6.341], [5.405, 2.149, 4.786], [9.028, 2.783, 0.765], [0.44, 4.996, 0.973], [1.331, 7.543, 2.492], [7.471, 3.389, 2.463], [3.356, 9.305, 1.22], [7.442, 9.161, 7.908], [4.17, 7.832, 9.413], [6.845, 6.792, 9.994], [1.125, 1.22, 4.37], [10.369, 9.613, 4.237], [2.299, 6.113, 4.975], [10.186, 1.355, 8.907], [7.357, 1.515, 7.587], [5.157, 9.767, 3.841], [4.88, 4.929, 5.931], [7.79, 8.848, 3.203], [7.34, 5.852, 4.149], [10.012, 2.504, 6.297]]}}, "notes_on_the_results": {"known_limit": "Over the 6 cells of amorphous Si₆₀B₄₀ oxynitride with 39% N, 13 of the 96 B atoms have only two neighbours. The learned potential's fast quench often leaves such atoms, so boron's coordination here, and the properties that depend on it, needn't be a real glass's."}, "run_times": ["melt and quench on the learned potential PET-MAD-S 1.6 (with VASP's single points, to correct its pressure), 6 runs (98 to 103 atoms): 3,813 to 8,806 s each on 4 vCPUs (AMD EPYC, Intel Xeon).", "r²SCAN+rVV10 relaxation in VASP, 6 runs (98 to 103 atoms): 260 to 529 s each on 16 vCPUs (AMD EPYC, Intel Xeon).", "r²SCAN response to a field in VASP, 4 runs (98 to 103 atoms): 582 to 1,267 s each on 16 vCPUs (AMD EPYC, Intel Xeon).", "r²SCAN+rVV10 force constants in VASP, 4 runs (98 to 103 atoms): 425 to 671 s each on 16 vCPUs (AMD EPYC, Intel Xeon).", "r²SCAN+rVV10 elastic constants in VASP, 6 runs (98 to 103 atoms): 801 to 1,180 s each on 16 vCPUs (AMD EPYC, Intel Xeon).", "HSE06 levels in VASP, 4 runs (98 to 103 atoms): 124 to 133 s each on 16 vCPUs (AMD EPYC).", "r²SCAN optical spectrum in VASP, 4 runs (98 to 103 atoms): 379 to 1,150 s each on 16 vCPUs (AMD EPYC, Intel Xeon)."]}